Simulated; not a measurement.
{"formula": "Rb3VO3Se", "space_group": "R3c", "property": "refractive index and optical absorption", "method": {"name": "r²SCAN+rVV10 by independent particles, moved to HSE06's gap, without excitons, local fields, phonons or spin–orbit coupling", "program": "dft", "known_error": "In our tests on 54 crystals with direct gaps over 1.2 eV, it missed the refractive index measured below the gap by 3% on average, while Abbe numbers were about a quarter too high, and absorption near the edge was often only half the measured."}, "notes": ["The onsets share the error of HSE06's gap. In our tests on 35 oxides of early transition metals to which it gave over 4 eV, HSE06's gap was always wider than the measured one, mostly an edge of absorption, by 1.0 eV on average.", "The remaining notes are on the crystal's structure and ground state.", "In a chromate or an alkali metal's vanadate, the gap in r²SCAN+rVV10 can be too wide, as four were by 15 to 23% in our tests."], "caution": "Some of these results are doubtful; see the notes after them.", "structure": {"cell": {"a": 9.909, "c": 13.851}, "sites": [["Rb", "18b", 0.0031, 0.3141, 0], ["V", "6a", 0, 0, 0.2872], ["O", "18b", 0.0079, 0.1661, 0.8243], ["Se", "6a", 0, 0, 0.1145]], "relaxed_in": "r²SCAN+rVV10", "starting_structure": "a calculated one, made by putting other elements into a structure from the Materials Project or the Crystallography Open Database and relaxing it with the learned potential PET-OMat"}, "values": {"refractive_index_at_long_wavelengths": 1.82, "electronic_permittivity": 3.31, "refractive_index_at_589_nm": 1.88, "refractive_index_at_589_nm_by_polarisation": {"across c": 1.84, "along c": 1.94}, "birefringence_at_long_wavelengths": 0.064, "birefringence_at_589_nm": 0.099, "abbe_number": 20, "onset_of_direct_absorption_at_1_per_μm_eV": 4.23, "onset_above_band_gap_eV": 0.0, "onset_of_direct_absorption_at_10_per_μm_eV": 4.31, "direct_absorption_at_589_nm_per_μm": 0, "efficiency_of_an_ideal_solar_cell_0.5_μm_thick_by_direct_absorption_percent": 0.0}, "ground_state": {"method": "r²SCAN+rVV10", "program": "dft", "energy_above_hull_meV_per_atom": 15, "magnetic_order": "none"}, "notes_on_the_results": {"notes": ["Every transition is moved up by 0.89 eV, which makes the least direct gap 4.23 eV, as in HSE06. That is also its band gap.", "The transition across r²SCAN+rVV10's least direct gap, at Γ, is weak: its Kane energy 2|p|²/m is 0.11 eV, as a mean over polarisations (0.00 across c and 0.32 along c). Several states lie at each end, and the Kane energy is summed over those at one end. The first transition at that point whose mean Kane energy is 1 eV or more lies 1.83 eV higher. But absorption is strong just above that gap, so the transition across the least direct gap doesn't describe the edge.", "The polarisations' onsets lie close together: their spread, from where one reaches 1 per μm to where all do, is 0.05 eV.", "Up to 11 eV, the mean ε₂, smoothed by 0.1 eV, has 6 peaks, of which the lowest in energy and the most prominent are 5.0 at 4.4 eV, 7.4 at 6.1 eV, 4.4 at 6.6 eV and 3.4 at 8.7 eV.", "Spin–orbit coupling, which is left out, narrows the band gap by 0.08 eV, and may move the onsets by as much.", "The remaining notes are on the crystal's structure and ground state.", "The crystal lies 15 meV per atom above another structure of this formula, one built by analogy with a form of K₃VO₃Se, in space group P2_1/m."]}, "run_times": {"this_property": ["HSE06 single point with band energies (16 atoms, 3×3×3 k-mesh, bands at 4 k-points): 72 s on 16 vCPUs (Intel Xeon).", "r²SCAN+rVV10 single point with independent-particle optics (16 atoms, 50 k-points, 156 bands, k·p interpolation between the k-points): 92 s on 4 vCPUs (Intel Xeon).", "r²SCAN+rVV10 single point with independent-particle optics (16 atoms, 50 k-points, 1 k-point for the optics, 42 empty bands): 80 s on 4 vCPUs (Intel Xeon).", "Together these used 31 vCPU-minutes."]}}